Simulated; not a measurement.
{"formula": "Cs2NaFeCl6", "space_group": "Fm-3m", "property": "the band gap in LAK, TASK, mTASK or HLE17, semilocal stand-ins for a hybrid", "method": {"name": "a meta-GGA made for gaps, starting from the crystal as relaxed in r²SCAN+U+rVV10 (U = 2.5 eV on Fe)", "program": "VASP 6.6.1", "settings": {"functional": "TASK"}, "run_in": "TASK", "in_general": "Each meta-GGA is self-consistent on the ground state's structure and magnetic order, without spin–orbit coupling. In our tests against measured gaps, mean errors for s–p semiconductors and wide-gap insulators were: TASK +0.1 and −0.5 eV, mTASK +0.4 and +0.5, LAK −0.2 and −2.4, HLE17 −0.3 and −1.7, and r²SCAN −0.6 and −2.5. All were low for oxides with empty d shells, and TASK averaged −0.7 in oxides and fluorides. VASP gives the levels, and our own scripts find the band edges. Any check in GPAW calls Libxc through a wrapper of our own for LAK and HLE17, and makes some of its PAW files afresh."}, "structure": {"cell": {"a": 10.265}, "sites": [["Cs", "8c", 0.25, 0.25, 0.25], ["Na", "4a", 0, 0, 0], ["Fe", "4b", 0.5, 0.5, 0.5], ["Cl", "24e", 0.2664, 0, 0]], "relaxed_in": "r²SCAN+U+rVV10 (U = 2.5 eV on Fe)", "starting_structure": "a measured one from the Crystallography Open Database"}, "values": {"band_gap_in_TASK_in_eV": 2.22, "excess_of_the_least_direct_gap_over_the_band_gap_in_TASK_in_eV": 0}, "notes_on_the_results": {"notes": ["Band gap in TASK, by VASP, on the structure and in the magnetic order that r²SCAN+U+rVV10 gave: 2.22 eV, direct. That is in the zone of the magnetic cell, which is twice as large as the crystal's primitive cell and folds its bands.", "Band gap in r²SCAN+U+rVV10 itself, by our DFT code in the ground state: 2.33 eV, direct.", "Moments within atomic spheres in TASK: Fe 4.15 μB (r²SCAN+U+rVV10 has 4.09)."]}, "run_times": {"this_calculation": ["VASP, TASK ground state and band-edge search, including its r²SCAN start (20 atoms, 36 k-points, spin-polarised): 28 min on 16 vCPUs (AMD EPYC)."]}}